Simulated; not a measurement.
{"formula": "Y2Mn3RuGe4", "space_group": "P-4m2", "property": "orbital make-up of the electronic states", "method": {"name": "r²SCAN, with Löwdin's projections of the states", "program": "our DFT code", "known_error": "In our tests on 61 crystals, our DFT code and VASP agreed within 0.05 eV on a centre and 1 point on a share nine times in ten, but another choice of orbitals often changes a share by 10 to 60% of itself, and typically moves a centre by 0.1 eV, or by 0.3 for an early metal's d and 0.7 for a metal's p."}, "notes": ["Our DFT code projects the states on free atoms' orbitals, made orthogonal by Löwdin's method, and our own script averages over energy, so counts and shares are approximate.", "A shell's centre is the mean energy of the middle 80% of its filled states, over all its element's atoms, and its marks are the means around their 10% and 90% points. Its count includes its share of the bonds, so a formally empty shell has one too.", "Energies are from the Fermi level, and states are counted down to −12 eV, or −17 for Y 4d, Ge 4s and Ge 4p. A shell may have gaps between its marks, so its centre is a mean and needn't be a level. Weight in a distant band can pull a mark far out, and the centre too.", "Densities of states are of both spins, and are converged to about 5%, except beside narrow peaks and in dips. Those at the Fermi level are averaged over about 0.1 eV, so beside a steep edge they take in its tail.", "The rest of the states lies in shells that aren't named, such as most elements' outer s, or in no orbital, as between the atoms. Most metals' empty p shells aren't projected on, so their neighbours' counts and shares take in part of that weight.", "The d shell of Y is wide enough to take in part of the neighbours' states, so its weight in the filled states and at the Fermi level can be too high.", "The remaining notes are on the crystal's structure and ground state.", "r²SCAN can give a metal moments that are too large, or that the real one lacks, and can choose the wrong order."], "values": {"filled_shells": {"Y 4d": {"electrons_per_atom": 2.1, "centre_eV": -2.83, "lower_mark_eV": -8.2, "upper_mark_eV": -0.5}, "Mn 3d": {"electrons_per_atom": 5.6, "centre_eV": -3.24, "lower_mark_eV": -4.7, "upper_mark_eV": -1.3}, "Ru 4d": {"electrons_per_atom": 7.5, "centre_eV": -2.63, "lower_mark_eV": -4.9, "upper_mark_eV": -1.0}, "Ge 4s": {"electrons_per_atom": 1.4, "centre_eV": -9.63, "lower_mark_eV": -11.1, "upper_mark_eV": -5.4}, "Ge 4p": {"electrons_per_atom": 3.2, "centre_eV": -3.61, "lower_mark_eV": -6.3, "upper_mark_eV": -1.4}}, "states_at_the_fermi_level_per_eV_per_atom": 0.31, "mean_states_per_eV_per_atom_in_ranges_from_the_fermi_level": {"−1.5 to 0 eV": 0.44, "−0.3 to 0 eV": 0.26, "0 to 0.3 eV": 0.47, "0 to 1.5 eV": 0.76}, "shares_at_the_fermi_level_percent": {"Mn 3d": 49, "Y 4d": 19, "Ge 4p": 11, "Ru 4d": 8, "Ge 4s": 3, "the rest": 10}, "states_at_the_fermi_level_per_eV_per_atom_of_its_element": {"Y 4d": 0.29, "Mn 3d": 0.5, "Ru 4d": 0.26, "Ge 4s": 0.021, "Ge 4p": 0.084}}, "structure": {"cell": {"a": 4.058, "c": 10.762}, "sites": [["Y", "2g", 0, 0.5, 0.2571], ["Mn", "1a", 0, 0, 0], ["Mn", "1b", 0.5, 0.5, 0], ["Mn", "1c", 0.5, 0.5, 0.5], ["Ru", "1d", 0, 0, 0.5], ["Ge", "2g", 0, 0.5, 0.63], ["Ge", "2g", 0, 0.5, 0.863]], "relaxed_in": "r²SCAN", "starting_structure": "a calculated one, made by putting other elements into a structure from the Materials Project or the Crystallography Open Database and relaxing it with the learned potential PET-OMat"}, "ground_state": {"method": "r²SCAN", "program": "our DFT code", "energy_above_hull_meV_per_atom": 0, "magnetic_order": "ferrimagnetic"}, "notes_on_the_results": {"notes": ["Within 1.5 eV of the Fermi level the density of states, per eV and atom and averaged over about 0.1 eV, is highest (1.10) at +1.35 eV. Within 1.5 eV of the Fermi level it is lowest (0.25) at −0.25 eV."]}, "run_times": {"this_property": ["Our DFT code, r²SCAN single point with density of states (10 atoms, 324 k-points, 1,536-point k-mesh for the density of states, spin-polarised): 1.8 min on 16 vCPUs (AMD EPYC)."]}}